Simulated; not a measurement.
{"formula": "MnPdPt2", "space_group": "P4/mmm", "property": "magnetic ground state among collinear orders", "method": {"name": "r²SCAN", "program": "dft", "known_error": "On metals of V to Ni other than oxides and halides in our tests, it told rightly whether a magnet has a net moment or is an antiferromagnet in 82 of 96, made strong magnets' net moments 14% too large on average, and gave moments to 13 of 22 that have no magnetic order. Its competing phases and elements may have used one too. Put on one zero, their energies agreed within 0.13 meV per atom in nine of ten, but about one magnetic run in fifty ended in another state."}, "notes": ["The moments are spins alone, and a site's is that within a sphere whose radius is about 0.4 of its atom's shortest bond.", "The values with spin–orbit coupling rest on a further run, with no atom moved and the spins started along c. All the others leave it out.", "The polarisation is averaged over about 0.1 eV.", "Moments that are too large can reverse the polarisation's sign, as they do in iron.", "In our tests r²SCAN made most magnetic metals' net moments too large, a few by over half. A weak moment can be several times too large, and even a large one may not be real."], "caution": "Some of these results are doubtful; see the notes after them.", "values": {"magnetic_order": "ferromagnetic", "kind_of_order_is_decided_in_this_method": true, "net_moment_μB_per_formula_unit": 4.77, "magnetisation_T": 0.93, "site_moments_μB": {"Mn": 4.09, "Pd": 0.26, "Pt": 0.24}, "spin_polarisation_at_fermi_level_percent": 1, "with_spin_orbit": {"sizes_of_spin_moments_μB": {"Mn": 4.07, "Pd": 0.23, "Pt": 0.21}, "net_spin_moment_μB_per_formula_unit": 4.66}, "without_it_on_the_same_k_points": {"sizes_of_spin_moments_μB": {"Mn": 4.09, "Pd": 0.26, "Pt": 0.23}, "net_spin_moment_μB_per_formula_unit": 4.77}, "list_of_orders": [{"order": "parallel spins", "energy_meV_per_magnetic_atom": 0}, {"order": "spins opposed in 1/6 of the Mn–Mn pairs at 3.91 Å", "energy_meV_per_magnetic_atom": 3.9}, {"order": "spins opposed in 2/3 of the Mn–Mn pairs at 3.91 Å", "energy_meV_per_magnetic_atom": 14.9}, {"order": "spins opposed in 1/3 of the Mn–Mn pairs at 3.91 Å", "energy_meV_per_magnetic_atom": 20}, {"order": "spins opposed in all of the Mn–Mn pairs at 3.91 Å", "energy_meV_per_magnetic_atom": 178}]}, "structure": {"cell": {"a": 3.899, "c": 3.918}, "sites": [["Mn", "1a", 0, 0, 0], ["Pd", "1c", 0.5, 0.5, 0], ["Pt", "2e", 0, 0.5, 0.5]], "relaxed_in": "r²SCAN", "starting_structure": "a calculated one from the Alexandria database"}, "ground_state": {"method": "r²SCAN", "program": "dft", "energy_above_hull_meV_per_atom": 0}, "notes_on_the_results": {"notes": ["By their coarse meshes of k-points, the list's energies can be several meV off.", "This is the lowest state found from seven collinear starts. The list's distances and energies, per Mn, are from rougher runs with fewer k-points, on the structure relaxed from parallel spins. With the full k-points, and relaxed only where that promised a gain, the best other state lies 7.4 meV per Mn higher. The list leaves out further states, from +24 up."]}}